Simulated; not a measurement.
{"film": "NiAl", "face": "NiAl(100)", "precursor": "Ni(tmeda)Cl2", "co_reactants": ["AlCl3", "H2"], "abbreviations": {"tmeda": "tetramethylethylenediamine, C6H16N2"}, "about": "A calculated cycle of thermal atomic layer deposition (ALD), in growth on one face of the film itself, so it says nothing of nucleation on another material. Its values are calculated, and use a measurement only where they say so. The precursor and the process may never have been tried, and volatility wasn't calculated. * marks an adsorbed species, (g) a gas and (s) a solid. Formulas show which atoms are joined, and no multiple bonds.", "caveat": "In rev-vdW-DF2's tests of this slab with Cl, CO and an adatom, a finer k-mesh than the energies' moved an energy of adsorption by up to 0.02 eV (1.4%), a wider cell (where the site was the same) by 0.007 eV (0.4%), and more held layers by 0.03 eV (1.9%), where the percentages are of those energies' mean size.", "series": ["Thermal ALD on NiAl(100) with AlCl3 and then H2, in which the metal's precursor changes", "Thermal ALD on NiAl(100) from Ni(tmeda)Cl2, in which the co-reactant changes", "Thermal ALD from Ni(tmeda)Cl2 and AlCl3 and then H2, in which the film or its face changes"], "conditions": "Ni(tmeda)Cl2 at 10 Pa for 2 s, then AlCl3 at 100 Pa for 10 s, then H2 at 100 Pa for 10 s, each followed by 5 s in vacuum. Single AlCl3 units are in equilibrium with larger molecules, which are taken to land as such units with no barrier.", "method": {"slab": "The slab was cut from the crystal at rev-vdW-DF2's lattice (a = 2.881 Å), and is 8.6 Å thick, with its lowest 57% of atoms held and Al outermost. In rev-vdW-DF2 its surface energy is 26% above that of the lowest face that was tried, (110), at chemical potentials midway between those of the film's equilibria with its two neighbouring solids.", "dft": "Plane-wave PAW DFT in our DFT code. Each adsorbed fragment and each step was calculated alone on a slab about 11 to 14 Å wide. Learned potentials proposed poses and paths, and rev-vdW-DF2 gave the structures and the adsorbates' harmonic vibrations. r²SCAN+rVV10, optB88-vdW and RPBE are single points on those. optB88-vdW is close kin to rev-vdW-DF2, so their agreement shows little. RPBE has no dispersion, and can leave a molecule unbound on those structures, which acts as a false barrier to its landing, so its kinetics means little for bulky precursors.", "network": "The steps were listed by rule: the loss of each ligand, the scissions of small fragments, chosen transfers of H and of ligands, and the ways to volatile products. A step outside that list may be faster. A metal complex or silane that any of our cycles doses is taken only in the pose in which it lands, even where a step makes it on the face. Some have a form that is lower by 0.2 to about 2 eV, so such a step can be far too slow. A larger ligand breaks down only by the one or two routes that a rough search with the learned potential PET-MAD found easiest, and takes H in one order. That choice matters: for one Ru precursor, adding other cycles' carbon fragments cut the growth 7 to 600 times, and the precursor's own deposition thousands of times. The co-reactant by itself runs on all this cycle's steps, which depend on the precursor's ligands, so its own deposit, and whether growth counts as self-limited, can differ greatly between cycles on one face.", "rates": "Harmonic transition-state theory, on the adsorbates' own modes less a saddle's lowest, with those under 50 cm⁻¹ raised to that, and ideal gases with their full entropy. There's no tunnelling, and equivalent paths count once. Diffusion and a molecule's landing in its adsorbed state are assumed to have no barrier. An atom joins or leaves a solid, with no barrier, as a bare adatom. On a flat face a lone one usually lies well above the solid, so the last ligand may leave more easily at a real step or island. A metal atom can also do so with one of the face's O, as at a kink, and in a further run with one halogen. Either can give etching, which may or may not be real. Where DFT's layers of a compound film's own elements, or of Al or Zn, gather into islands, atoms also pass straight between those and the solids, which can speed etching as well as growth, though a step's values are a lone adatom's. Other atoms first have to leave theirs.", "simulation": "Our own mean-field rate equations, with 15 sites a nm² and nothing fitted to measurements, ran from the clean face for up to 100 cycles. Residues can go on building up for thousands, so even a growth that isn't marked as still changing may later fall, or stop. By-products never return, one with a metal, Si or B but no C or H leaves no faster than its vapour pressure in that functional allows (where it isn't also a reactant, and the calculated solids and 100 Pa of O2 can make it up; RPBE's is often many powers of ten above the others', and can give false etching), and the face keeps its structure. In a cycle, residues stay on top and block the face, and a solid that their chemical potentials favour is only noted. The precursor was also run by itself, on the steps that all its cycles on this face share, and once more with its metal's carbides, nitrides, oxides and phosphides free to grow and one atomic layer of the film within reach. Any carbon of its own can also become graphite, with no barrier, in a third such run, and in no other. In those three its own O, and its N except on a nitride, are crowded as its other fragments are. No other solid has a surface of its own, so the model can miss the growth of an oxide that ends a real window. The cycles ended sooner only where they repeated exactly, or were very slow to integrate. Any others are marked as still changing if their deposit varied by over 5% plus 0.005 atoms a nm² in the last 30, unless they swing. A swing's mean can depend on the time steps. The metal and each calculated compound of the film's two elements can grow, with no barrier to nucleation or to mixing, though a bare metal atom reaches a compound only through its pure solid, and one atomic layer of the earlier film can react in each cycle, or in the whole of a reactant's run by itself. Many windows rest on that depth. Bare foreign adatoms that are under 1e-20 a site name no solid, unless the face also holds islands of them, or bare carbon chains.", "crowding": "A fragment's binding weakens as in DFT's layers of it, or of one with the same two or more atoms other than H, and steeply beyond the densest, which a small cell can make too sharp for a large ligand. Any other, and NH3, is raised by the layer's spreading pressure times its van der Waals footprint, and if it's volatile by at most its binding. Any attraction in DFT's layers is left out, unless single atoms gather into islands. A gas with a calculated vapour pressure counts as volatile above 1e-4 Pa, a sharp switch that can itself start or stop the growth. Only this cycle's own layers lend their curves, so another cycle on this face may crowd the same fragment differently. A molecule that may lie on top of the layer takes almost no room, so one that evaporates slowly can pile up past a layer. A metal complex's saddle is raised as its reactants are, and any other by the mean of its two sides. There are no hydrogen bonds between unlike species, so NH3 and H2O are hindered too much. In 5678 of our rev-vdW-DF2 calculations of a fragment or a saddle in a layer of another, made after this rule was chosen, the mean rise was 0.52 eV, and 0.80 eV by this rule, whose mean error was 0.50 eV (77% of the rises' mean size). 40% of those layers were of O, CO, Cl or F, and 75% on pure metals. A full layer can jam, since a step's products need their whole size in it, which can give a false lack of growth. Growth can be very sensitive to those sizes: making one residue 7% smaller cut one cycle's a hundredfold, and giving fragments that differ only in H their own sizes, in place of one, moved some onsets by over 200 K, in several functionals alike. The model also assumes that H crowds only H, that bare metal atoms crowd only each other, that a co-reactant's own O, N, halogen, Si, B, Al or Zn species crowd only each other (but for O beside a halide or oxide precursor), and that all the rest crowd each other. In DFT's layers those groups do crowd each other. The assumption stands in for a real layer's defects and for reactions on top of it, so the groups' amounts can add up to more than a real face holds. One further run has a single group. Where a layer was calculated in two cells, and its lone fragment binds more strongly in the wider one than in the narrower, that gain is left out, as is any smaller repulsion."}, "checks_against_measurements": ["This model missed our pass mark against published processes (70% of each outcome right, and temperatures within 50 K, better than guessing their median and 75% in order). So did an earlier version, whose cases guided its changes. It ran at its own doses, on flat faces, and is fitted to no case, but wasn't built blind to any. Growth counted, self-limited or not, at any temperature that the paper tried, unless one foreign solid stayed favoured. The figures are rev-vdW-DF2's. Its new cases are too few for a pass. Of 6 processes that grew the metal, it grew it in 3, but all of those are just old cases with one more dose. In 6 that grew an oxide or a nitride, it grew no metal, but nothing else either. For 7 precursors, its temperatures of decomposition were a mean 219 K from the published ones (42% of the absolute temperature; +162 K with its sign), or 120 K (23%; +40 K) if their carbon can become graphite, against 85 K for guessing their median. Many of the published ones are only upper bounds, and one is disputed. On the old cases, which are no test of the changes, it grew the metal in 19 of the 24 that did (RPBE in 4, and rev-vdW-DF2 in 2 if every adsorbate crowds every other), and wrongly in 3 of the 11 that didn't. It was off by 78 K (16%; +58 K) in 18 lowest reported temperatures of growth, against 47 K for guessing, and by 267 K (50%; +255 K) in 8 of decomposition, or 126 K (24%; +37 K) with graphite, against 86 K. Temperatures outside 50 to 650 °C count as those ends, and without graphite 9 of the 15 precursors didn't decompose below 650 °C. Most of the processes that grew the metal burn the ligands of Ru, Rh or Ir, and none confirms the model's growth from a chloride, or of a silicide or an aluminide.", "The model also missed our pass mark on published processes for Co, Cu, Ni, Pt, W and four nitrides, with no silicide or aluminide among them. They were listed beforehand, but the model was then changed after runs on closely related cycles, and a few weren't calculated. In rev-vdW-DF2 it grew the metal in 13 of 15 that did (7 if every adsorbate crowds every other, and 4 in RPBE), though two of those were only a Cu precursor's own decomposition. The count stayed at 13 until more of nitrogen's steps were added, which made it 14, but that came after these results had been seen, so the gain is no test. It grew the metal in just 2 of 12 more that had been set aside as poorer tests. It grew a conducting nitride in 2 of 10 that did, and only from 450 °C. Of 28 that gave an oxide, another nitride or nothing, it wrongly grew the conductor in 11 (4 with that crowding), and nothing in 14. With O₂ or O₃ as the only co-reactant, all 12 processes of Co, Cu, Ni and W really gave oxides, but it gave the metal in 7. It was off by a mean 122 K (23% of the absolute temperature; +89 K with its sign) in 11 lowest reported temperatures of growth, most of all on the nitrides, against 79 K for guessing their median. In 11 temperatures of decomposition, many only bounds and none on Cu or Ni, it was off by 264 K (51%; +264 K), or 135 K (26%; +84 K) with graphite, against 66 K. Those figures count as 650 °C the 2 that didn't grow below that, and the 7 that didn't decompose (1 with graphite).", "Against the tabulated enthalpies of 26 whole reactions of 12 precursors (halides, carbonyls and RuO₄), for each molecule of precursor, the mean absolute error was 1.57 eV (47% of the mean size) in rev-vdW-DF2, 1.59 (47%) in r²SCAN+rVV10, 1.94 (57%) in optB88-vdW and 1.76 (52%) in RPBE. Every one was too far uphill in every method, so the methods' spread doesn't show this error. VASP repeated three of them in all but RPBE, and was a further 0.05 to 0.36 eV uphill (2% to 13% of the error). In rev-vdW-DF2, 93 differences between them of over 0.3 eV (5.1 on average) were 15% off, and 95% had the right sign. So rev-vdW-DF2 missed our pass mark (0.5 eV and 15%). For 3 that burn two precursors' ligands, the mean absolute error was 5.53 eV (8.9% of the mean size) in rev-vdW-DF2, 4.46 (7.1%) in r²SCAN+rVV10, 5.67 (9.1%) in optB88-vdW and 4.88 (7.8%) in RPBE. So rev-vdW-DF2 missed our pass mark (the same).", "Against 15 barriers of small molecules on Ru, Rh, Ir and NiAl, derived from measurements (three are those of functionals that match molecular beams, one of them RPBE), the mean absolute error was 0.41 eV (46% of the mean size) in rev-vdW-DF2, 0.50 (55%) in r²SCAN+rVV10, 0.35 (39%) in optB88-vdW and 0.16 (18%) in RPBE. On average rev-vdW-DF2 put the 7 from the gas 0.56 eV (77%) too low, the 5 splittings on the surface 0.29 eV (31%) too low and the 3 recombinations 0.28 eV (22%) too high. In rev-vdW-DF2, 29 differences between them of over 0.2 eV (0.87 on average) were 58% off, and 86% had the right sign. So rev-vdW-DF2 missed our pass mark (0.2 eV and 25%, with differences under 50% off and 85% right in sign). RPBE met it. Trends between faces are barely tested. No measured case had a halogen, a precursor or a large ligand, or was on Mo or a silicide.", "Against 9 binding energies of H, O and small molecules on Ru, Rh and Ir, derived from measurements, the mean absolute error was 0.33 eV (29% of the mean size) in rev-vdW-DF2, 0.49 (43%) in r²SCAN+rVV10, 0.33 (29%) in optB88-vdW and 0.29 (25%) in RPBE. In rev-vdW-DF2, all of them were too strong. RPBE's error is mostly that of NH₃ and two alkanes, which it binds too weakly or not at all. In rev-vdW-DF2, 7 differences between them of over 0.2 eV (0.61 on average) were 25% off, and 100% had the right sign. So rev-vdW-DF2 missed our pass mark (0.2 eV and 25%, with differences under 50% off and 85% right in sign). Trends between faces are barely tested. No measured case had a halogen, a precursor or a large ligand, or was on Mo or a compound."], "this_network": {"fragments": 82, "steps": {"with a saddle": 113, "with no saddle on their lowest proposed path": 4, "with an estimated top": 4, "dropped, since a fragment of theirs falls apart by itself": 3, "left out for want of a value": 1}, "layers": 16, "left_out": ["AlCl* + H* → Al* + HCl*"]}, "how_steps_are_given": "Each functional's list is the reaction energy and the barrier (electronic, in eV), and log10 of the rate constant per second at 200, 300 and 400 °C. All are for the bare face, and count from reactants that lie apart, so crowding changes them. A rate is the constant times each reactant's coverage, and a landing's is for one site at its dose's pressure. The bonds and the prefactor are rev-vdW-DF2's, and the prefactor goes with the electronic barrier at 300 °C. The lists of fastest steps rank only scissions, chosen transfers and desorption, and not additions or most other reverse steps, which may be faster.", "cycle": {"simulation": "rev-vdW-DF2's at 350 °C", "outcome": "self-limited growth, off the film's composition, with solid C favoured; a dose converts or removes nearly all of the main solid within reach, so the amounts may depend on that assumed depth", "its last cycle's balance for each Ni atom, to two figures, without traces but with side reactions, which an endless supply of gas can make huge": "Ni(tmeda)Cl2(g) + 0.43 AlCl3(g) + 1.6 H2(g) → 0.091 Ni5Al3(s) + 0.18 Ni3Al(s) + 0.5 tmeda(g) + 0.44 CH3N(CH3)CH2CHNCH3(g) + 0.42 CH4(g) + 3.4 HCl(g)", "route": "One closed route along that cycle's net flows, for one unit of Ni3Al. Others run beside it, so its net reaction needn't be the balance.", "net": {"reaction": "3 Ni(tmeda)Cl2(g) + AlCl3(g) + 9/2 H2(g) → Ni3Al(s) + 3 tmeda(g) + 9 HCl(g)", "electronic energy, and free energy at 200, 300 and 400 °C with each gas at 1 bar, in eV": {"rev-vdW-DF2": [3.2, -0.09, -0.71, -1.34], "r²SCAN+rVV10": [5.68, 2.4, 1.77, 1.15], "optB88-vdW": [4.03, 0.75, 0.12, -0.5], "RPBE": [2.18, -1.1, -1.73, -2.35]}, "agreement": "The functionals disagree on the sign at 300 °C, where they differ by up to 3.50 eV, or 323% of its mean size.", "by_other_methods": {"about": "Enthalpy at 298 K, partly from measurement. The gases and the solid's free atoms are in each method, in Gaussians, with rev-vdW-DF2's vibrations. The atoms condense by their elements' measured enthalpies of sublimation (CRC Handbook, 2000), and a compound forms from its elements in rev-vdW-DF2. It has no spin–orbit coupling, whose lowering of a heavy atom would put deposition further downhill. No rate or simulation uses it. Against the tabulated enthalpies of 12 reductions of gaseous halides and oxides by H₂, the mean absolute error was 0.46 eV (20% of the mean size) in ωB97M-V, 0.55 (23%) in ωB97M(2) and 0.35 (15%) in CCSD(T). So ωB97M-V missed our pass mark (0.5 eV and 15%). On the 26 reactions by which the slabs' methods were checked, the mean absolute error was 0.72 eV (21% of the mean size) in ωB97M-V, 0.85 (25%) in ωB97M(2) and 0.32 (9.4%) in CCSD(T). On the 3 that burn ligands, the mean absolute error was 1.68 eV (2.7% of the mean size) in ωB97M-V, 1.68 (2.7%) in ωB97M(2) and 0.32 (2.1%) in CCSD(T) (on the 1 that gave a value). No scored case had Rh or Ir. The double hybrid ωB97M(2) can break down on Ni and Co complexes: it gives 4.0 eV for Ni(CO)4 → Ni + 4 CO, over twice CCSD(T)'s 1.9. No scored case had Co.", "enthalpy_at_25_°C_eV": {"CCSD(T)": 5.84, "ωB97M-V": 4.87, "ωB97M(2)": 5.72}}}, "doses": [{"dose": "Ni(tmeda)Cl2", "sum": "27/16 Ni5Al3(s) + 3 Ni(tmeda)Cl2(g) → 57/16 Ni3Al(s) + 3/2 AlCl4* + 3/4 Ni* + 3 tmeda(g)", "steps": [{"step": "Ni(tmeda)Cl2(g) → Ni(tmeda)Cl2*", "times": "3", "rev-vdW-DF2": [-5.21, 0.0, 3.7, 3.7, 3.6], "r²SCAN+rVV10": [-4.85, 0.0, 3.7, 3.7, 3.6], "optB88-vdW": [-5.31, 0.0, 3.7, 3.7, 3.6], "RPBE": [-3.3, 0.0, 3.7, 3.7, 3.6]}, {"step": "Ni(tmeda)Cl2* → NiCl2* + tmeda*", "times": "3", "note": "Its lowest proposed path had no saddle. Any further barrier is the height of a pose on that path over the lowest one.", "rev-vdW-DF2": [0.0, 0.34, 10.1, 10.8, 11.3], "r²SCAN+rVV10": [0.08, 0.41, 9.4, 10.2, 10.8], "optB88-vdW": [0.05, 0.31, 10.5, 11.1, 11.5], "RPBE": [-0.03, 0.23, 11.3, 11.8, 12.2], "log10_prefactor": 13.8}, {"step": "tmeda* → tmeda(g)", "times": "3", "rev-vdW-DF2": [1.74, 1.74, 1.8, 4.9, 7.0], "r²SCAN+rVV10": [1.89, 1.89, 0.3, 3.6, 5.9], "optB88-vdW": [1.83, 1.83, 1.0, 4.1, 6.3], "RPBE": [0.17, 0.17, 13.0, 13.1, 13.1], "log10_prefactor": 20.2}, {"step": "NiCl2* → NiCl* + Cl*", "times": "3", "rev-vdW-DF2": [-0.15, 0.16, 10.9, 11.2, 11.5], "r²SCAN+rVV10": [-0.08, 0.22, 10.3, 10.8, 11.0], "optB88-vdW": [-0.17, 0.16, 11.0, 11.3, 11.5], "RPBE": [-0.2, 0.15, 11.1, 11.3, 11.5], "bonds_at_the_saddle": "Ni–Cl 2.92 Å", "log10_prefactor": 12.7}, {"step": "3/4 Ni5Al3(s) → 5/4 Ni3Al(s) + Al*", "times": "9/4", "reaction_energy_eV": {"rev-vdW-DF2": 0.71, "r²SCAN+rVV10": 0.71, "optB88-vdW": 0.63, "RPBE": 0.7}}, {"step": "NiCl* → Ni* + Cl*", "times": "3", "rev-vdW-DF2": [-0.03, 0.32, 9.2, 9.8, 10.2], "r²SCAN+rVV10": [0.07, 0.41, 8.3, 9.0, 9.5], "optB88-vdW": [-0.06, 0.31, 9.3, 9.9, 10.3], "RPBE": [-0.04, 0.34, 9.0, 9.6, 10.1], "bonds_at_the_saddle": "Ni–Cl 2.93 Å", "log10_prefactor": 12.6}, {"step": "Ni* → Ni(s)", "times": "9/4", "reaction_energy_eV": {"rev-vdW-DF2": 0.21, "r²SCAN+rVV10": -0.05, "optB88-vdW": 0.28, "RPBE": 0.38}}, {"step": "Ni(s) + Al* → NiAl(s)", "times": "9/4", "reaction_energy_eV": {"rev-vdW-DF2": -0.79, "r²SCAN+rVV10": -0.84, "optB88-vdW": -0.71, "RPBE": -0.78}}, {"step": "3/2 NiAl(s) → 1/2 Ni3Al(s) + Al*", "times": "3/2", "reaction_energy_eV": {"rev-vdW-DF2": 0.58, "r²SCAN+rVV10": 0.67, "optB88-vdW": 0.49, "RPBE": 0.58}}, {"step": "Al* + Cl* → AlCl*", "times": "3/2", "rev-vdW-DF2": [0.31, 0.78, 4.5, 5.9, 6.9], "r²SCAN+rVV10": [0.38, 0.94, 2.8, 4.5, 5.7], "optB88-vdW": [0.29, 0.79, 4.4, 5.9, 6.9], "RPBE": [0.03, 0.81, 4.2, 5.7, 6.7], "bonds_at_the_saddle": "Al–Cl 3.07 Å", "log10_prefactor": 12.8}, {"step": "AlCl* + Cl* → AlCl2*", "times": "3/2", "rev-vdW-DF2": [0.57, 0.71, 5.4, 6.7, 7.6], "r²SCAN+rVV10": [0.63, 0.84, 4.0, 5.6, 6.7], "optB88-vdW": [0.57, 0.69, 5.6, 6.8, 7.8], "RPBE": [0.66, 0.78, 4.6, 6.0, 7.1], "bonds_at_the_saddle": "Al–Cl 3.02 Å", "log10_prefactor": 12.9}, {"step": "AlCl2* + Cl* → AlCl3*", "times": "3/2", "rev-vdW-DF2": [0.01, 0.28, 9.8, 10.3, 10.7], "r²SCAN+rVV10": [-0.01, 0.32, 9.3, 9.9, 10.3], "optB88-vdW": [-0.01, 0.25, 10.2, 10.6, 10.9], "RPBE": [0.06, 0.3, 9.6, 10.1, 10.5], "bonds_at_the_saddle": "Al–Cl 3.29 Å", "log10_prefactor": 12.8}, {"step": "AlCl3* + Cl* → AlCl4*", "times": "3/2", "note": "Its lowest proposed path had no saddle. Any further barrier is the height of a pose on that path over the lowest one.", "rev-vdW-DF2": [0.4, 0.4, 8.4, 9.3, 9.9], "r²SCAN+rVV10": [0.44, 0.44, 8.1, 9.0, 9.6], "optB88-vdW": [0.42, 0.42, 8.3, 9.2, 9.8], "RPBE": [0.53, 0.53, 7.1, 8.2, 9.0], "log10_prefactor": 12.8}]}, {"dose": "AlCl3", "sum": "AlCl3(g) + 3/4 Ni* → 1/4 Ni3Al(s) + 3/4 AlCl4*", "steps": [{"step": "AlCl3(g) → AlCl3*", "rev-vdW-DF2": [-2.74, 0.0, 4.0, 4.7, 4.8], "r²SCAN+rVV10": [-2.91, 0.0, 3.1, 4.2, 4.7], "optB88-vdW": [-2.8, 0.0, 3.8, 4.7, 4.8], "RPBE": [-1.88, 0.0, 4.8, 4.8, 4.8]}, {"step": "AlCl3* → AlCl2* + Cl*", "times": "1/4", "rev-vdW-DF2": [-0.01, 0.26, 10.3, 10.7, 11.1], "r²SCAN+rVV10": [0.01, 0.34, 9.5, 10.1, 10.5], "optB88-vdW": [0.01, 0.26, 10.3, 10.8, 11.2], "RPBE": [-0.06, 0.24, 10.5, 11.0, 11.3], "bonds_at_the_saddle": "Al–Cl 3.29 Å", "log10_prefactor": 13.1}, {"step": "AlCl2* → AlCl* + Cl*", "times": "1/4", "rev-vdW-DF2": [-0.57, 0.14, 11.5, 11.7, 11.9], "r²SCAN+rVV10": [-0.63, 0.2, 10.8, 11.1, 11.4], "optB88-vdW": [-0.57, 0.12, 11.7, 11.9, 12.1], "RPBE": [-0.66, 0.12, 11.6, 11.8, 12.0], "bonds_at_the_saddle": "Al–Cl 3.02 Å", "log10_prefactor": 12.9}, {"step": "AlCl* → Al* + Cl*", "times": "1/4", "rev-vdW-DF2": [-0.31, 0.47, 7.3, 8.2, 8.8], "r²SCAN+rVV10": [-0.38, 0.57, 6.3, 7.3, 8.1], "optB88-vdW": [-0.29, 0.5, 7.0, 7.9, 8.6], "RPBE": [-0.03, 0.78, 4.0, 5.5, 6.5], "bonds_at_the_saddle": "Al–Cl 3.07 Å", "log10_prefactor": 12.3}, {"step": "AlCl3* + Cl* → AlCl4*", "times": "3/4", "values": "as above"}, {"step": "Ni* → Ni(s)", "times": "3/4", "values": "as above"}, {"step": "3 Ni(s) + Al* → Ni3Al(s)", "times": "1/4", "reaction_energy_eV": {"rev-vdW-DF2": -1.22, "r²SCAN+rVV10": -1.18, "optB88-vdW": -1.15, "RPBE": -1.18}}]}, {"dose": "H2", "sum": "45/16 Ni3Al(s) + 9/4 AlCl4* + 9/2 H2(g) → 27/16 Ni5Al3(s) + 9 HCl(g)", "steps": [{"step": "AlCl4* → AlCl3* + Cl*", "times": "9/4", "note": "Its lowest proposed path had no saddle. Any further barrier is the height of a pose on that path over the lowest one.", "rev-vdW-DF2": [-0.4, 0.0, 13.0, 13.1, 13.1], "r²SCAN+rVV10": [-0.44, 0.0, 13.0, 13.1, 13.1], "optB88-vdW": [-0.42, 0.0, 13.0, 13.1, 13.1], "RPBE": [-0.53, 0.0, 13.0, 13.1, 13.1], "log10_prefactor": 13.1}, {"step": "AlCl3* → AlCl2* + Cl*", "times": "9/4", "values": "as above"}, {"step": "AlCl2* → AlCl* + Cl*", "times": "9/4", "values": "as above"}, {"step": "H2(g) → H2*", "times": "9/2", "rev-vdW-DF2": [-0.04, 0.0, 5.8, 5.7, 5.7], "r²SCAN+rVV10": [-0.03, 0.0, 5.8, 5.7, 5.7], "optB88-vdW": [-0.05, 0.0, 5.8, 5.7, 5.7], "RPBE": [0.0, 0.0, 5.8, 5.7, 5.7]}, {"step": "AlCl* → Al* + Cl*", "times": "9/4", "values": "as above"}, {"step": "H2* → 2 H*", "times": "9/2", "rev-vdW-DF2": [-1.0, 0.2, 8.2, 8.5, 8.6], "r²SCAN+rVV10": [-1.13, 0.22, 7.9, 8.3, 8.5], "optB88-vdW": [-1.07, 0.22, 8.0, 8.3, 8.5], "RPBE": [-0.84, 0.32, 6.9, 7.4, 7.7], "bonds_at_the_saddle": "H–H 0.83 Å", "log10_prefactor": 10.2}, {"step": "Cl* + H* → HCl(g)", "times": "9", "note": "No minimum was found for HCl*, whose pieces stand for it.", "rev-vdW-DF2": [2.56, 2.56, -11.8, -7.1, -3.9], "r²SCAN+rVV10": [2.76, 2.76, -13.9, -8.9, -5.4], "optB88-vdW": [2.67, 2.67, -13.0, -8.1, -4.7], "RPBE": [2.1, 2.1, -6.9, -3.1, -0.4], "log10_prefactor": 15.4}, {"step": "5/4 Ni3Al(s) + Al* → 3/4 Ni5Al3(s)", "times": "9/4", "reaction_energy_eV": {"rev-vdW-DF2": -0.71, "r²SCAN+rVV10": -0.71, "optB88-vdW": -0.63, "RPBE": -0.7}}]}]}, "competing_reactions": {"fastest_steps_of_each_reactant_and_ligand": {"Ni(tmeda)Cl2*": [{"step": "Ni(tmeda)Cl2* → Ni(tmeda)Cl* + Cl*", "rev-vdW-DF2": [-0.32, 0.1, 11.6, 11.7, 11.9], "r²SCAN+rVV10": [-0.29, 0.16, 10.9, 11.2, 11.4], "optB88-vdW": [-0.3, 0.09, 11.6, 11.8, 11.9], "RPBE": [-0.42, 0.08, 11.8, 11.9, 12.0], "bonds_at_the_saddle": "Ni–Cl 3.23 Å", "log10_prefactor": 12.6}, {"step": "Ni(tmeda)Cl2* + AlCl2* → Ni(tmeda)Cl* + AlCl3*", "note": "Its top is the highest of several saddles.", "rev-vdW-DF2": [-0.31, 0.12, 11.2, 11.4, 11.6], "r²SCAN+rVV10": [-0.3, 0.16, 10.7, 11.0, 11.3], "optB88-vdW": [-0.32, 0.07, 11.7, 11.9, 12.0], "RPBE": [-0.36, 0.35, 8.7, 9.4, 9.8], "bonds_at_the_saddle": "Ni–Cl 2.58 Å, Cl–Al 2.87 Å", "log10_prefactor": 12.5}, {"step": "Ni(tmeda)Cl2* → NiCl2* + tmeda*", "values": "as above"}, {"step": "Ni(tmeda)Cl2* → Ni(tmeda)Cl2(g)", "rev-vdW-DF2": [5.21, 5.21, -37.2, -27.6, -21.0], "r²SCAN+rVV10": [4.85, 4.85, -33.4, -24.5, -18.3], "optB88-vdW": [5.31, 5.31, -38.3, -28.6, -21.8], "RPBE": [3.3, 3.3, -16.9, -10.9, -6.7], "log10_prefactor": 18.1}], "AlCl3*": [{"step": "AlCl3* → AlCl2* + Cl*", "values": "as above"}, {"step": "Ni(tmeda)Cl2* + AlCl3* → Ni(tmeda)Cl* + AlCl4*", "rev-vdW-DF2": [0.08, 0.24, 10.0, 10.4, 10.7], "r²SCAN+rVV10": [0.15, 0.28, 9.5, 10.0, 10.4], "optB88-vdW": [0.11, 0.23, 10.0, 10.4, 10.7], "RPBE": [0.11, 0.43, 8.0, 8.7, 9.3], "bonds_at_the_saddle": "Ni–Cl 3.27 Å, Cl–Al 3.71 Å", "log10_prefactor": 12.5}, {"step": "AlCl3* → AlCl3(g)", "rev-vdW-DF2": [2.74, 2.74, -12.0, -7.1, -3.7], "r²SCAN+rVV10": [2.91, 2.91, -13.8, -8.6, -5.0], "optB88-vdW": [2.8, 2.8, -12.7, -7.7, -4.2], "RPBE": [1.88, 1.88, -2.9, 0.4, 2.7], "log10_prefactor": 17.0}], "H2*": [{"step": "H2* → H2(g)", "rev-vdW-DF2": [0.04, 0.04, 11.3, 11.2, 11.1], "r²SCAN+rVV10": [0.03, 0.03, 11.4, 11.3, 11.2], "optB88-vdW": [0.05, 0.05, 11.2, 11.1, 11.0], "RPBE": [0.0, 0.0, 11.7, 11.5, 11.4], "log10_prefactor": 11.5}, {"step": "H2* → 2 H*", "values": "as above"}, {"step": "H2* + Cl* → Cl* + 2 H*", "note": "Its top isn't a converged saddle, but is held where a learned potential's was. No minimum was found for HCl*, whose pieces stand for it.", "rev-vdW-DF2": [-1.0, 1.53, -5.9, -3.1, -1.2], "r²SCAN+rVV10": [-1.13, 1.59, -6.5, -3.7, -1.7], "optB88-vdW": [-1.07, 1.57, -6.3, -3.5, -1.5], "RPBE": [-0.84, 1.5, -5.5, -2.9, -1.0], "log10_prefactor": 10.3}], "tmeda*": [{"step": "tmeda* → tmeda(g)", "values": "as above"}, {"step": "tmeda* → CH3N(CH2)CH2CH2N(CH3)CH3* + H*", "rev-vdW-DF2": [-0.66, 1.21, 2.1, 4.0, 5.4], "r²SCAN+rVV10": [-0.7, 1.26, 1.6, 3.5, 5.0], "optB88-vdW": [-0.74, 1.25, 1.7, 3.7, 5.0], "RPBE": [-0.55, 1.35, 0.7, 2.8, 4.4], "bonds_at_the_saddle": "C–H 1.50 Å", "log10_prefactor": 14.7}, {"step": "tmeda* → CH3N(CH3)CH2CHN(CH3)CH3* + H*", "rev-vdW-DF2": [-0.69, 1.23, 1.5, 3.5, 4.9], "r²SCAN+rVV10": [-0.77, 1.24, 1.3, 3.4, 4.8], "optB88-vdW": [-0.73, 1.3, 0.7, 2.8, 4.3], "RPBE": [-0.51, 1.4, -0.3, 2.0, 3.6], "bonds_at_the_saddle": "C–H 1.52 Å", "log10_prefactor": 14.3}]}, "the_precursor_alone": {"about": "One dose and purge of the precursor on the clean face at 400 °C, in rev-vdW-DF2's simulation.", "gases_given_off_less_taken_up_per_nm2": {"HCl(g)": 28, "Ni(tmeda)Cl2(g)": -23, "tmeda(g)": 15, "CH3N(CH3)CH2CHNCH3(g)": 7.4, "H2(g)": 3.1, "AlCl3(g)": 3.1, "CH3N(CH3)CH2CH2NCH2(g)": 0.76}, "left_on_each_nm2": {"Ni*": 12, "C*": 8.1, "AlCl3*": 3.0, "Cl*": 0.87}, "one_of_its_routes": "Ni(tmeda)Cl2(g) → Ni(s) + 1/2 tmeda(g) + 1/2 CH3N(CH3)CH2CHNCH3(g) + 2 HCl(g) + 1/2 C*", "steps": [{"step": "Ni(tmeda)Cl2(g) → Ni(tmeda)Cl2*", "values": "as above"}, {"step": "Ni(tmeda)Cl2* → Ni(CH3N(CH2)CH2CH2N(CH3)CH3)Cl2* + H*", "times": "1/2", "rev-vdW-DF2": [-0.83, 1.05, 3.6, 5.2, 6.3], "r²SCAN+rVV10": [-0.92, 1.05, 3.5, 5.1, 6.3], "optB88-vdW": [-0.9, 1.11, 2.9, 4.6, 5.9], "RPBE": [-0.69, 1.22, 1.7, 3.6, 5.0], "bonds_at_the_saddle": "C–H 1.48 Å", "log10_prefactor": 14.4}, {"step": "Ni(CH3N(CH2)CH2CH2N(CH3)CH3)Cl2* → NiCl2* + CH3N(CH2)CH2CH2N(CH3)CH3*", "times": "1/2", "rev-vdW-DF2": [0.18, 0.82, 6.8, 8.2, 9.2], "r²SCAN+rVV10": [0.29, 0.93, 5.6, 7.3, 8.4], "optB88-vdW": [0.2, 0.83, 6.7, 8.1, 9.2], "RPBE": [0.11, 0.51, 10.0, 10.9, 11.5], "bonds_at_the_saddle": "Ni–N 3.78 Å", "log10_prefactor": 15.4}, {"step": "Ni(tmeda)Cl2* → NiCl2* + tmeda*", "times": "1/2", "values": "as above"}, {"step": "CH3N(CH2)CH2CH2N(CH3)CH3* → CH3N(CH3)CH2CH2NCH3* + CH2*", "times": "1/2", "rev-vdW-DF2": [-1.1, 1.0, 4.3, 6.0, 7.2], "r²SCAN+rVV10": [-1.17, 0.94, 5.0, 6.6, 7.7], "optB88-vdW": [-1.16, 0.91, 5.2, 6.8, 7.9], "RPBE": [-1.16, 0.97, 4.7, 6.4, 7.5], "bonds_at_the_saddle": "C–N 2.42 Å", "log10_prefactor": 14.8}, {"step": "tmeda* → tmeda(g)", "times": "1/2", "values": "as above"}, {"step": "CH3N(CH3)CH2CH2NCH3* → CH3N(CH3)CH2CHNCH3* + H*", "times": "1/2", "rev-vdW-DF2": [-0.66, 0.88, 5.7, 7.0, 8.0], "r²SCAN+rVV10": [-0.72, 0.95, 4.9, 6.4, 7.4], "optB88-vdW": [-0.74, 0.86, 5.8, 7.2, 8.1], "RPBE": [-0.53, 0.89, 5.5, 6.9, 7.9], "bonds_at_the_saddle": "C–H 1.79 Å", "log10_prefactor": 14.8}, {"step": "CH3N(CH3)CH2CHNCH3* → CH3N(CH3)CH2CHNCH3(g)", "times": "1/2", "rev-vdW-DF2": [3.45, 3.45, -15.4, -9.2, -4.8], "r²SCAN+rVV10": [3.74, 3.74, -18.5, -11.7, -7.0], "optB88-vdW": [3.56, 3.56, -16.5, -10.1, -5.6], "RPBE": [1.77, 1.77, 2.5, 5.6, 7.7], "log10_prefactor": 21.2}, {"step": "NiCl2* → NiCl* + Cl*", "values": "as above"}, {"step": "NiCl* → Ni* + Cl*", "values": "as above"}, {"step": "CH2* → CH* + H*", "times": "1/2", "rev-vdW-DF2": [0.05, 1.64, -2.3, 0.5, 2.5], "r²SCAN+rVV10": [0.01, 1.76, -3.5, -0.5, 1.6], "optB88-vdW": [0.02, 1.67, -2.6, 0.3, 2.3], "RPBE": [0.07, 1.71, -3.0, -0.1, 2.0], "bonds_at_the_saddle": "C–H 1.61 Å", "log10_prefactor": 15.0}, {"step": "CH* → C* + H*", "times": "1/2", "rev-vdW-DF2": [-0.13, 1.45, -1.0, 1.5, 3.3], "r²SCAN+rVV10": [-0.22, 1.47, -1.2, 1.3, 3.1], "optB88-vdW": [-0.16, 1.49, -1.5, 1.1, 2.9], "RPBE": [0.04, 1.63, -3.0, -0.1, 1.9], "bonds_at_the_saddle": "C–H 1.73 Å", "log10_prefactor": 14.2}, {"step": "Cl* + H* → HCl(g)", "times": "2", "values": "as above"}, {"step": "Ni* → Ni(s)", "values": "as above"}]}, "by_thermodynamics": {"about": "Each reactant's most favourable overall reaction by itself or with the film, whatever its rate, among the calculated solids and this network's gases, by rev-vdW-DF2's free energy at 300 °C.", "Ni(tmeda)Cl2": {"reaction": "49/6 NiAl(s) + Ni(tmeda)Cl2(g) → 11/6 Ni5Al3(s) + 2 AlN(s) + 2 C(s) + 1/3 [AlCl3]2(g) + 4 CH4(g)", "electronic energy, and free energy at 200, 300 and 400 °C with each gas at 1 bar, in eV": {"rev-vdW-DF2": [-7.68, -10.17, -10.6, -11.02], "r²SCAN+rVV10": [-7.19, -9.68, -10.11, -10.53], "optB88-vdW": [-8.33, -10.82, -11.25, -11.67], "RPBE": [-7.34, -9.83, -10.26, -10.68]}, "agreement": "The functionals agree on the sign at 300 °C, where they differ by up to 1.14 eV, or 11% of its mean size."}, "AlCl3": {"reaction": "AlCl3(g) → 1/2 [AlCl3]2(g)", "electronic energy, and free energy at 200, 300 and 400 °C with each gas at 1 bar, in eV": {"rev-vdW-DF2": [-0.63, -0.22, -0.14, -0.06], "r²SCAN+rVV10": [-0.72, -0.3, -0.23, -0.15], "optB88-vdW": [-0.65, -0.24, -0.16, -0.08], "RPBE": [-0.46, -0.05, 0.03, 0.11]}, "agreement": "The functionals disagree on the sign at 300 °C, where they differ by up to 0.26 eV, or 186% of its mean size."}, "H2": "none"}, "decomposition_in_the_gas": {"method": "Single points in Gaussian bases in our DFT code, on PBE0-D3(BJ) structures, for the single steps that a search with the learned potential OrbMol-v2 found likeliest. Saddles have transition-state theory's rates, and bonds that break without one a ceiling, from rejoining at every collision. The rates are for 10 Pa of the vapour in 100 Pa of N2, and are forward ones alone, so less is lost where the products rejoin. Surfaces, chains and routes of several steps aren't counted, and can be far faster. Against 5 measured rates of silanes' and aluminium alkyls' eliminations at high pressure, the rates were off by a mean factor of 18.1 in ωB97M-V, 19.8 in PBE0-D3(BJ) and 86.0 in r²SCAN-D4. As free-energy barriers, in ωB97M-V, 8 differences between them of over 0.2 eV (0.68 on average) were 29% off, and 100% had the right sign. So ωB97M-V missed our pass mark (tenfold, with differences under 50% off and 85% right in sign). No transition metal's rate was checked, nor the slowing at low pressure. These rates aren't in the simulation.", "Ni(tmeda)Cl2": {"fastest_at_400_°C": "Ni(tmeda)Cl2 → NiCl2 + tmeda", "doubts": ["Some of these results are doubtful; see the notes after them."], "log10 of a ceiling on the calculated channels' forward rate per second at 200, 300 and 400 °C": {"ωB97M-V": [-6.5, -2.2, 0.9], "PBE0-D3(BJ)": [-5.7, -1.5, 1.4], "r²SCAN-D4": [-5.7, -1.4, 1.5], "ωB97M(2)": [-7.6, -3.0, 0.1], "CCSD(T)": [-9.4, -4.5, -1.1]}, "notes_on_the_results": {"doubts": ["ωB97M-V's energy of Ni(tmeda)Cl2 → NiCl2 + tmeda is 26 kJ/mol below CCSD(T)'s 269 (both electronic), so the main value is unsure."]}}, "AlCl3": {"fastest_at_400_°C": "AlCl3 → AlCl2 + Cl", "log10 of a ceiling on the calculated channels' forward rate per second at 200, 300 and 400 °C": {"ωB97M-V": [-40.4, -30.4, -24.0], "PBE0-D3(BJ)": [-38.6, -28.8, -22.6], "r²SCAN-D4": [-38.8, -29.1, -22.9], "ωB97M(2)": [-39.3, -29.6, -23.4], "CCSD(T)": [-39.3, -29.6, -23.4]}, "notes_on_the_results": {"doubts": ["The splitting of Al2Cl6 isn't counted as decomposition. In ωB97M-V, 0.134% of the formula units in 10 Pa are single AlCl3 at 100 °C, and 99.8% at 400 °C. The total lacks their reactions with each other, and the oligomers' own channels."]}}, "H2": {"fastest_at_400_°C": "H2 → 2 H", "log10 of a ceiling on the calculated channels' forward rate per second at 200, 300 and 400 °C": {"ωB97M-V": [-39.8, -31.6, -25.8], "PBE0-D3(BJ)": [-38.0, -30.1, -24.5], "r²SCAN-D4": [-39.4, -31.3, -25.6], "ωB97M(2)": [-39.8, -31.6, -25.8], "CCSD(T)": [-40.2, -31.9, -26.1]}}}}, "simulated_growth": {"about": "Simulated every 25 °C. Growth is the metal's atoms a nm² in the last cycle, and counts from 0.15. It's unlimited, as in chemical vapour deposition, if it's over 30 or if a dose of the precursor by itself still deposits over a quarter as much after 200 to 1,900 s of it, on the shared steps, which lack any traps or routes that this cycle's add. That deposit may then still be changing, by tenfold or more. What one reactant deposits otherwise is named at about that share, and etching is a net loss of the metal. Such rates assume an endless supply of gas. Self-limited growth needn't be saturated, since the cycle may clear the residues that stop a reactant by itself. A window is where growth is self-limited, the metal's share of the deposit is within 9 at.% of the film's, the precursor doesn't go on depositing with its residues, and no foreign solid is named. One is named only if it's favoured at the end of every dose (in unlimited growth, of the precursor's), among the elements and the incomplete set of compounds, nearly all binary, that were calculated. The face also has to hold over one atom a nm² of each of its foreign elements, even if only in whole ligands, so a solid may be favoured within a window too. Of several, the one that gains most for each of its atoms is named, though another may be more stable. Where the cycles swing, and no solid passes that test in all of them, one that passes it in over half of them is named. Wherever growth passed those tests as self-limited, up to five cycles were also run with the precursor's dose 100 times as long, and likewise with that of any co-reactant with Al or Zn. The precursor's part of a deposit is its metal, and that co-reactant's is all the rest. Unless that part was then under 4.5 atoms a nm², or under 7.5 times the usual growth, whole runs followed with the dose 10 and 100 times as long, and one that swings gives its mean. A rise from one length to the next is steep if each usual dose's length adds over 0.15 atoms a nm², and over a quarter of the usual growth. Growth doesn't count as self-limited where that part passes 45 atoms a nm² (80 for the precursor on a metal, with a co-reactant of Si or B, or with one of Al or Zn where the precursor alone deposits under 0.15) with or after a steep rise, even if it then levels off. Where the hundredfold dose gave under 45, but over 13.5 and over 22.5 times the usual growth, a dose 1,000 times as long was run too, which counts only if its own rise is steep. All those runs start from the clean face, which a longer dose can poison sooner, so a rise can be missed. The amounts are given up to 400 °C, and not for the further runs. All four functionals put every checked deposition from a halide, a carbonyl or RuO4 too far uphill, by about half of its enthalpy's mean size, so a lack of growth, or etching, may be false even where they agree.", "doubt": "Any metal from the precursor by itself grows at this compound face's rates, though it would soon cover the face, so such growth may be false. As the precursor lands, a ligand already lets go of much of its hold on the metal, so its binding includes that, and its first barriers aren't those of the whole molecule. Whether a search finds such a form is partly chance, and can make similar precursors' binding differ by over 2 eV. The precursor's carbon has no sink in the model's main runs, so any that stays shuts the face, and limits the growth by assumption. A lack of deposition by the precursor alone, or a window's upper end, is therefore no sign that it's stable. In the other limit, if its carbon can also become graphite with no barrier, which may be too easy, the precursor alone first goes on depositing at 350 °C in rev-vdW-DF2. Only bare C atoms and chains become graphite, so any other fragments can jam the face, and delay that by over 100 K. Each functional takes free Ni(tmeda)Cl2 at its own lowest spin, with 0 unpaired electrons in rev-vdW-DF2, but 2 in r²SCAN+rVV10 and 2 in RPBE. On the face they all began from rev-vdW-DF2's spin, so one that favours another may bind it too weakly, by up to several tenths of an eV. In rev-vdW-DF2 at 325 to 400 °C a dose converts or removes nearly all of the main solid in the one layer within reach, so with a deeper reach it might go on. Near or below the simulated amounts of C*, DFT's layers rebuild the face or react, so their saturation is unsure, and a real face may go on reacting.", "rev-vdW-DF2": {"°C": [100, 150, 200, 250, 300, 350, 400], "Ni in a cycle": [0, 0, 0.023, 0.1, 0.98, 2.5, 4.8], "Al in a cycle": [0, 0, 0.0088, 0.035, 0.4, 1.1, 2.3], "Ni from the precursor alone, with no sink for its carbon": [0, -0.018, 0.011, 0.011, 0, 0, 0], "Ni from the precursor alone, if its residues can form solids, and its carbon graphite, with no barrier": [0, -0.018, 0.011, 0.024, 0.074, 0.17, 8.1], "still_changing_in_the_last_cycle": "75 °C", "earlier_cycles_that_did_grow_where_the_last_doesn't,_if_ten_or_more": {"50 °C": 12}, "C left in broken ligands by its first dose": [7.3, 8.1, 7.2, 5.2, 2.5, 2.1, 8.2], "at_250_°C_where_the_cycles_give_no_growth": {"left_on_each_nm2": {"Ni*": 12, "Cl*": 3.8, "CH2*": 3.1, "AlCl4*": 2.5}, "most_limiting_step": "Cl* + H* → HCl(g), in the dose and purge of H2. Its barrier on the bare face is 2.56 eV. Made ten times faster both ways, it raises the growth a few cycles later from 0.1 to 0.27, the most of 15 tried that pile up no residue. Over the last 20 of 200 more cycles the mean growth is 0.26 with that haste, and 0.12 without."}}, "r²SCAN+rVV10": {"outcomes": {"50 to 275 °C": "no growth of NiAl, with solid C favoured", "300 to 350 °C": "self-limited growth, off the film's composition, with solid C favoured", "375 to 400 °C": "self-limited growth, off the film's composition, with solid C favoured; a dose converts or removes nearly all of the main solid within reach, so the amounts may depend on that assumed depth", "425 to 450 °C": "self-limited growth, off the film's composition; a dose converts or removes nearly all of the main solid within reach, so the amounts may depend on that assumed depth", "475 to 625 °C": "self-limited growth, off the film's composition, with solid C favoured"}, "°C": [100, 150, 200, 250, 300, 350, 400], "Ni in a cycle": [0, 0, 0, 0.053, 0.2, 2.9, 4.9], "Al in a cycle": [0, 0, 0.012, 0.018, 0.068, 0.74, 0.83], "Ni from the precursor alone, with no sink for its carbon": [-0.0068, 0.0095, 0.019, 0, 0.029, 0.019, 0], "Ni from the precursor alone, if its residues can form solids, and its carbon graphite, with no barrier": [-0.0068, 0.0095, 0.019, 0, 0.03, 0.098, 0.58], "C left in broken ligands by its first dose": [9.8, 9.6, 8.1, 4.7, 2.6, 2.3, 3.6], "at_275_°C_where_the_cycles_give_no_growth": {"left_on_each_nm2": {"Ni*": 6.0, "Cl*": 5.4, "AlCl4*": 2.5, "CH2*": 2.1}, "most_limiting_step": "Cl* + H* → HCl(g), in the dose and purge of H2. Its barrier on the bare face is 2.76 eV. Made ten times faster both ways, it raises the growth a few cycles later from 0.064 to 0.19, the most of 19 tried that pile up no residue. Over the last 20 of 200 more cycles the mean growth is 0.56 with that haste, and 0.065 without."}}, "optB88-vdW": {"outcomes": {"50 to 75 °C": "no growth of NiAl", "100 to 225 °C": "no growth of NiAl, with solid C favoured", "250 to 525 °C": "self-limited growth, off the film's composition, with solid C favoured", "550 to 600 °C": "self-limited growth, off the film's composition, with solid C favoured; the precursor by itself deposits more if its residues can form Ni3C (which is unstable to its elements at 300 °C, and so stands for an impure film)", "625 to 650 °C": "growth, off the film's composition, with solid C favoured; the deposit rises steeply with a longer dose of Ni(tmeda)Cl2, to several layers; the precursor by itself deposits more if its residues can form Ni3C (which is unstable to its elements at 300 °C, and so stands for an impure film)"}, "°C": [100, 150, 200, 250, 300, 350, 400], "Ni in a cycle": [0, 0, 0.025, 0.2, 0.43, 1.3, 2.8], "Al in a cycle": [0, 0, 0.0084, 0.019, 0.15, 0.51, 1.2], "Ni from the precursor alone, with no sink for its carbon": [0, -0.019, 0.011, 0.021, 0, 0, 0], "Ni from the precursor alone, if its residues can form solids, and its carbon graphite, with no barrier": [0, -0.019, 0.011, 0.024, 0.072, 0.29, 2.1], "still_changing_in_the_last_cycle": "175 °C", "C left in broken ligands by its first dose": [7.5, 4.5, 4.2, 3.2, 0.94, 1.1, 2.8], "at_225_°C_where_the_cycles_give_no_growth": {"left_on_each_nm2": {"Ni*": 12, "CH2*": 3.3, "Cl*": 3.2, "AlCl4*": 2.7}, "most_limiting_step": "None was confirmed. Making Cl* + H* → HCl(g) ten times faster both ways raises the growth a few cycles later from 0.089 to 0.2, the most of 11 tried that pile up no residue, but that gain fades. Over the last 20 of 200 more cycles the mean growth is 0.064 with that haste, and 0.091 without. No other step was followed so long."}}, "RPBE": {"°C": [100, 150, 200, 250, 300, 350, 400], "Ni in a cycle": [0.095, 0.44, 0.76, 1.2, 1.3, 1.3, 0.79], "Al in a cycle": [0, 0, 0.31, 0.46, 0.49, 0.45, 0.22], "Ni from the precursor alone, with no sink for its carbon": [0, 0.0077, 0, 0, 0, 0.0055, 0], "Ni from the precursor alone, if its residues can form solids, and its carbon graphite, with no barrier": [0, 0.0077, 0, 0, 0, 0.0055, 0], "earlier_cycles_that_did_grow_where_the_last_doesn't,_if_ten_or_more": {"100 °C": 11}, "where_the_layer_swings_from_cycle_to_cycle_so_that_the_last_ones'_mean_is_given": "275 to 325 °C", "C left in broken ligands by its first dose": [0, 0, 0, 0, 0, 0, 0], "at_100_°C_where_the_cycles_give_no_growth": {"left_on_each_nm2": {"Ni*": 12, "NiCl2*": 3.3, "H*": 2.7, "AlCl3*": 2.5}, "most_limiting_step": "Cl* + H* → HCl(g), in the dose and purge of AlCl3. Its barrier on the bare face is 2.10 eV. Made ten times faster both ways, it raises the growth a few cycles later from 0.094 to 0.25, the most of 7 tried that pile up no residue. Over the last 20 of 200 more cycles the mean growth is 0.25 with that haste, and 0.094 without."}}, "rev-vdW-DF2, if every adsorbate crowds every other": {"50 °C": "no growth of NiAl", "75 °C": "no growth of NiAl, with solid C favoured", "100 to 125 °C": "no growth of NiAl", "150 to 325 °C": "no growth of NiAl, with solid C favoured", "350 to 400 °C": "unlimited growth, off the film's composition, with solid C favoured", "425 °C": "growth, off the film's composition; the deposit rises steeply with a longer dose of Ni(tmeda)Cl2, to several layers", "450 to 500 °C": "unlimited growth, off the film's composition, with solid C favoured", "525 to 550 °C": "growth, off the film's composition; the deposit rises steeply with a longer dose of Ni(tmeda)Cl2, to several layers; the precursor by itself deposits more if its residues can form Ni3C (which is unstable to its elements at 300 °C, and so stands for an impure film)", "575 °C": "self-limited growth, off the film's composition; the precursor by itself deposits more if its residues can form Ni3C (which is unstable to its elements at 300 °C, and so stands for an impure film)", "600 to 650 °C": "self-limited growth, off the film's composition"}, "rev-vdW-DF2, if a metal atom can join or leave the film with one halogen, as at a kink": {"50 °C": "no growth of NiAl", "75 to 250 °C": "no growth of NiAl, with solid C favoured", "275 to 300 °C": "self-limited growth, off the film's composition, with solid C favoured", "325 to 400 °C": "self-limited growth, off the film's composition, with solid C favoured; a dose converts or removes nearly all of the main solid within reach, so the amounts may depend on that assumed depth", "425 to 525 °C": "self-limited growth, off the film's composition, with solid C favoured", "550 to 650 °C": "self-limited growth, off the film's composition, with solid C favoured; the precursor by itself deposits more if its residues can form Ni3C (which is unstable to its elements at 300 °C, and so stands for an impure film)"}}, "one_simulated_cycle": {"about": "Cycle 100 of rev-vdW-DF2's simulation at 350 °C, on each nm². Only the largest amounts are given.", "doses": [{"dose": "Ni(tmeda)Cl2", "gases_given_off_less_taken_up": {"HCl(g)": 2.5, "Ni(tmeda)Cl2(g)": -2.5, "H2(g)": 2.3, "tmeda(g)": 1.3, "CH3N(CH3)CH2CHNCH3(g)": 1.1, "CH3N(CH3)CH2CH2NCH2(g)": 0.1, "CH3NCH2(g)": 0.03}, "left_after_its_purge": {"Ni*": 12, "C*": 8.3, "AlCl4*": 2.0, "CH2*": 0.36, "Cl*": 0.32, "AlCl3*": 0.077}, "change_in_solids": {"Ni3Al(s)": 2.0, "Ni(s)": 1.1, "Ni5Al3(s)": -0.93, "NiAl(s)": -0.04}}, {"dose": "AlCl3", "gases_given_off_less_taken_up": {"AlCl3(g)": -1.1, "HCl(g)": 0.68, "[AlCl3]2(g)": -0.039, "H2(g)": 0.0088}, "left_after_its_purge": {"Ni*": 12, "C*": 8.6, "AlCl4*": 2.5, "Cl*": 0.34, "AlCl3*": 0.27}, "change_in_solids": {"Ni(s)": -1.1, "Ni3Al(s)": 0.33, "Ni5Al3(s)": 0.026}}, {"dose": "H2", "gases_given_off_less_taken_up": {"H2(g)": -6.3, "HCl(g)": 5.2, "CH4(g)": 1.1, "CH3(g)": 0.057, "C2H2(g)": 0.013, "C2H4(g)": 0.0071}, "left_after_its_purge": {"Ni*": 12, "C*": 6.0, "CH2*": 1.5, "Cl*": 1.5, "AlCl4*": 0.81, "AlCl3*": 0.41}, "change_in_solids": {"Ni3Al(s)": -1.9, "Ni5Al3(s)": 1.1, "NiAl(s)": 0.047}}]}, "simulated_window_up_to_400_°C": {"rev-vdW-DF2": "none", "r²SCAN+rVV10": "none", "optB88-vdW": "none", "RPBE": "none", "agreement": "No functional has one.", "rev-vdW-DF2, if every adsorbate crowds every other": "none", "rev-vdW-DF2, if the steps whose tops weren't found have no barrier": "none", "rev-vdW-DF2, if a metal atom can join or leave the film with one halogen, as at a kink": "none", "self-limited growth, without the window's other conditions": {"rev-vdW-DF2": "275 to 400 °C", "r²SCAN+rVV10": "300 to 400 °C", "optB88-vdW": "250 to 400 °C", "RPBE": "125 to 400 °C"}}}